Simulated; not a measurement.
{"formula": "ScCuZnIn", "space_group": "F-43m", "property": "orbital make-up of the electronic states", "method": {"name": "r²SCAN, with Löwdin's projections of the states", "program": "our DFT code", "known_error": "In our tests on 61 crystals, our DFT code and VASP agreed within 0.05 eV on a centre and 1 point on a share nine times in ten, but another choice of orbitals often changes a share by 10 to 60% of itself, and typically moves a centre by 0.1 eV, or by 0.3 for an early metal's d and 0.7 for a metal's p."}, "notes": ["Our DFT code projects the states on free atoms' orbitals, made orthogonal by Löwdin's method, and our own script averages over energy, so counts and shares are approximate.", "A shell's centre is the mean energy of the middle 80% of its filled states, over all its element's atoms, and its marks are the means around their 10% and 90% points. Its count includes its share of the bonds, so a formally empty shell has one too.", "In our tests against measurement (in arXiv:1505.05245 and arXiv:2007.11150), r²SCAN put the d states of Zn and Cd 1.6 to 3.2 eV too high.", "Energies are from the Fermi level, and states are counted down to −12 eV, or −17 for Sc 3d, Zn 3d, In 5s and In 5p. A shell may have gaps between its marks, so its centre is a mean and needn't be a level. Weight in a distant band can pull a mark far out, and the centre too.", "Densities of states are of both spins, and are converged to about 5%, except beside narrow peaks and in dips. Those at the Fermi level are averaged over about 0.1 eV, so beside a steep edge they take in its tail.", "The rest of the states lies in shells that aren't named, such as most elements' outer s, or in no orbital, as between the atoms. Most metals' empty p shells aren't projected on, so their neighbours' counts and shares take in part of that weight.", "The d shell of Sc is wide enough to take in part of the neighbours' states, so its weight in the filled states and at the Fermi level can be too high.", "These states are calculated without spin–orbit coupling, which would split In 5p."], "structure": {"cell": {"a": 6.463}, "sites": [["Sc", "4a", 0, 0, 0], ["Cu", "4c", 0.25, 0.25, 0.25], ["Zn", "4d", 0.75, 0.75, 0.75], ["In", "4b", 0.5, 0.5, 0.5]], "relaxed_in": "r²SCAN", "starting_structure": "a calculated one from the Open Quantum Materials Database"}, "values": {"filled_shells": {"Sc 3d": {"electrons_per_atom": 2.2, "centre_eV": -2.3, "lower_mark_eV": -5.9, "upper_mark_eV": -0.4}, "Cu 3d": {"electrons_per_atom": 9.7, "centre_eV": -3.58, "lower_mark_eV": -4.1, "upper_mark_eV": -2.9}, "Zn 3d": {"electrons_per_atom": 9.9, "centre_eV": -8.13, "lower_mark_eV": -8.3, "upper_mark_eV": -7.9}, "In 5s": {"electrons_per_atom": 1.3, "centre_eV": -6.94, "lower_mark_eV": -9.1, "upper_mark_eV": -3.0}, "In 5p": {"electrons_per_atom": 3.1, "centre_eV": -3.48, "lower_mark_eV": -6.8, "upper_mark_eV": -1.2}}, "states_at_the_fermi_level_per_eV_per_atom": 0.29, "mean_states_per_eV_per_atom_in_ranges_from_the_fermi_level": {"−1.5 to 0 eV": 0.32, "−0.3 to 0 eV": 0.26, "0 to 0.3 eV": 0.36, "0 to 1.5 eV": 0.54}, "shares_at_the_fermi_level_percent": {"Sc 3d": 54, "In 5p": 15, "Cu 3d": 5, "In 5s": 1, "Zn 3d": 1, "the rest": 25}, "states_at_the_fermi_level_per_eV_per_atom_of_its_element": {"Sc 3d": 0.63, "Cu 3d": 0.055, "Zn 3d": 0.007, "In 5s": 0.012, "In 5p": 0.18}}, "ground_state": {"method": "r²SCAN", "program": "our DFT code", "energy_above_hull_meV_per_atom": 65, "magnetic_order": "none"}, "notes_on_the_results": {"notes": ["Within 1.5 eV of the Fermi level the density of states, per eV and atom and averaged over about 0.1 eV, is highest (1.96) at the upper end of that range. Within 1.5 eV of the Fermi level it is lowest (0.21) at +0.60 eV."]}, "run_times": {"this_property": ["Our DFT code, r²SCAN single point with density of states (4 atoms, 10×10×10 k-mesh, 18×18×18 k-mesh for the density of states): 22 s on 4 vCPUs (AMD EPYC)."]}}